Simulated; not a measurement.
{"step": "SiCl4* → SiCl3* + Cl*", "covered_by": "Si*, 18 in the cell, or 15.6 a nm²", "face": "NiSi₂(111)", "about": "Part of a network of reactions for the thermal atomic layer deposition of NiSi2 on itself. The slab was cut from the crystal at rev-vdW-DF2's lattice (a = 5.437 Å), and is 10.9 Å thick, with its lowest 50% of atoms held and Si outermost. In rev-vdW-DF2 it had the lowest surface energy of 18 endings of 9 low-index faces that aren't polar, each in its smallest cell, at chemical potentials midway between those of the film's equilibria with its two neighbouring solids. In rev-vdW-DF2's tests of this slab with Cl, CO and an adatom, a finer k-mesh than the energies' moved an energy of adsorption by up to 0.02 eV (2.5%), a wider cell (where the site was the same) by 0.009 eV (1.1%), and more held layers by 0.01 eV (1.2%), where the percentages are of those energies' mean size.", "method": "Plane-wave PAW DFT in our DFT code. rev-vdW-DF2 made the structures and vibrations, from starts that learned potentials proposed, and r²SCAN+rVV10, optB88-vdW and RPBE are single points on those structures. optB88-vdW is close kin to rev-vdW-DF2, so their agreement shows little. RPBE has no dispersion, so it binds large fragments too weakly, to the slab and to each other. A star marks what is adsorbed. Energies are electronic, with no zero-point energy unless they say so. PET-MAD ran with D3 dispersion. The slab is Ni36Si72, with its lowest 54 atoms held, in a cell of 1.15 nm² by 32.5 Å, with a dipole correction. Its k-mesh is 2×2 shifted for structures and 3×3 shifted for energies, which are extrapolated from a Gaussian smearing of 0.2 eV. Each energy had a search for lower electronic states. rev-vdW-DF2's also tested for a magnet, and the other methods have spin only where it found one. In a bond or a structure the slab's atoms are marked (s) and the layer's (l), and z is from the slab's highest atom under the layer alone. Atoms count as bonded within 1.22 times the sum of their covalent radii plus 0.1 Å, and hollows of different stacking aren't told apart. Wavenumbers are with the slab held still, so by the reduced mass the stretch of a bond to one of its atoms is too low, by up to about half where that atom is much the lighter. The layer is held still too, so the stretch of a heavy atom's bond to one of its light atoms can be several times too low. The layer serves as the surface. Its atoms stay near their places in the lowest arrangement found in which all touch the slab, and none of the slab's moves by over about 1.8 Å. Each energy is taken against that layer alone. Whatever the equation names is added to the whole layer. Whether such a layer would form, or last at a process's temperature, isn't tested here. Each reactant and product is at its lowest found, in a cell of its own with the whole layer. But SiCl4* was sought by landing the free molecule, so a lower form may lie behind a barrier. A path may pass through such a form, and the values still count from the given one.", "the_layer_alone_in_rev-vdW-DF2": {"copies_by_their_bonds": {"Si to 1 Ni and 3 Si": 9, "Si to 1 Si": 9}, "contacts_of_bonding_length_between_copies": {"Si–Si": 27}}, "search": "The learned potential PET-MAD began 18 scans and 40 guesses with the bonds half made, and refined the lowest. DFT tried 1 of its lowest paths, and a lower one may exist. Moves between sites are taken to be faster than the step.", "known_errors": ["Against 15 barriers of small molecules on Ru, Rh, Ir and NiAl, derived from measurements (three are those of functionals that match molecular beams, one of them RPBE), the mean absolute error was 0.41 eV (46% of the mean size) in rev-vdW-DF2, 0.50 (55%) in r²SCAN+rVV10, 0.35 (39%) in optB88-vdW and 0.16 (18%) in RPBE. On average rev-vdW-DF2 put the 7 from the gas 0.56 eV (77%) too low, the 5 splittings on the surface 0.29 eV (31%) too low and the 3 recombinations 0.28 eV (22%) too high. In rev-vdW-DF2, 29 differences between them of over 0.2 eV (0.87 on average) were 58% off, and 86% had the right sign. So rev-vdW-DF2 missed our pass mark (0.2 eV and 25%, with differences under 50% off and 85% right in sign). RPBE met it. Trends between faces are barely tested. No measured case had a halogen, a precursor or a large ligand, or was on Mo or a silicide.", "That check is of clean faces. Among spectators only two values were checked, water's binding among O on Ru and CO's barrier to burning among O on Rh (with 0.44 of a layer, against the measured 0.5), and the mean absolute error was 0.18 eV (20% of the mean size) in rev-vdW-DF2, 0.33 (37%) in r²SCAN+rVV10, 0.18 (21%) in optB88-vdW and 0.27 (30%) in RPBE. These are too few for a pass.", "A lower arrangement may exist. A fragment that is no step's reactant has seldom had such a start.", "Of 161 random states and tops on covered faces, a search twice as long from another seed found one lower by over 0.1 eV for 29 (18%), by 1.12 eV at most, and only a higher one for 25. It found one for 1 of the 2 that had none.", "In 14 random cases with no spin in the narrower cells, VASP's r²SCAN+rVV10 gave the saddles' heights over their two ends within 0.008 eV of this program's on average (1.0% of their mean size), and 0.04 eV at worst."], "outcome": "The top is a saddle that was converged on DFT's forces, with a negative curvature along its mode. DFT relaxations from its two sides gave the structures before and after it. Those could stop at 0.05 eV/Å, so either may be a shelf and no true minimum.", "top_above_the_reactants_eV": {"covered": {"rev-vdW-DF2": 0.55, "r²SCAN+rVV10": 0.67, "optB88-vdW": 0.58, "RPBE": 1.04, "range": "0.49 eV, 69% of their mean size (0.12 eV without RPBE)"}, "clean": {"rev-vdW-DF2": 0.61, "r²SCAN+rVV10": 0.79, "optB88-vdW": 0.62, "RPBE": 1.05}}, "top_above_the_free_molecule_eV": {"covered": {"rev-vdW-DF2": 0.19, "r²SCAN+rVV10": 0.3, "optB88-vdW": 0.12, "RPBE": 1.27, "range": "1.15 eV, 245% of their mean size (0.18 eV without RPBE)", "signs": "agree"}, "clean": {"rev-vdW-DF2": 0.21, "r²SCAN+rVV10": 0.37, "optB88-vdW": 0.1, "RPBE": 1.28}}, "rise_of_the_top_from_the_clean_face_eV": {"rev-vdW-DF2": -0.02, "r²SCAN+rVV10": -0.07, "optB88-vdW": 0.02, "RPBE": 0.0, "range": "0.09 eV, of values near zero (0.09 eV without RPBE)", "signs": "too near zero to tell"}, "rates": {"about": "By transition-state theory, at kT/h over the highest in free energy of the top and the two sides, with no tunnelling, diffusion or count of equivalent paths. Where two fragments meet, a constant is per site, and is to be multiplied by both coverages. The adsorbate's atoms vibrate harmonically on a rigid slab, with imaginary modes and those under 50 cm⁻¹ raised to that, which understates the entropy of what is loosely bound. They leave out the layer's own vibrations and the entropy of its arrangements. The products apart have no energy here, so no rise to them is counted.", "°C": [200, 300, 400], "forward": {"rev-vdW-DF2_zero_point_change_to_the_top_eV": -0.04, "rev-vdW-DF2_prefactor_over_the_top_at_300_°C_per_s": "1.5e+12", "log10_rate_constant_per_s": {"rev-vdW-DF2": [6.7, 7.7, 8.4], "r²SCAN+rVV10": [5.4, 6.6, 7.5], "optB88-vdW": [6.3, 7.4, 8.1], "RPBE": [1.5, 3.4, 4.7], "range": [5.2, 4.3, 3.7], "range_without_RPBE": [1.3, 1.1, 0.9]}}, "from_the_gas": {"about": "Of an ideal gas that is trapped at every collision, and then either leaves or takes this step, on 15 sites a nm².", "collisions_per_site_and_s_at_10_Pa": [6200.0, 5600.0, 5200.0], "log10_chance_per_collision": {"rev-vdW-DF2": [-5.8, -5.3, -4.9], "r²SCAN+rVV10": [-6.9, -6.2, -5.7], "optB88-vdW": [-5.1, -4.7, -4.4], "RPBE": [-17.3, -14.8, -13.0], "range": [12.2, 10.1, 8.6], "range_without_RPBE": [1.8, 1.5, 1.3]}}}, "in_rev-vdW-DF2": {"apart": {"SiCl4*": "no bond to the slab", "Cl*": "Cl to 1 Si"}, "along_the_path": {"before": {"eV_against_the_top_on_the_structures_mesh": -0.53, "parting_Si2–Cl3_Å": 2.04, "bonded": "no bond to the slab"}, "top": {"eV_against_the_top_on_the_structures_mesh": 0.0, "parting_Si2–Cl3_Å": 2.23, "bonded": "Si to 1 Si"}, "after": {"eV_against_the_top_on_the_structures_mesh": -1.15, "parting_Si2–Cl3_Å": 4.14, "bonded": "Si to 1 Si; Cl to 1 Si"}}, "at_the_top": {"bonds_to_the_slab_Å": {"Si2–Si(l)": [2.48]}, "own_bonds_Å": {"Cl1–Si2": 2.2, "Si2–Cl3": 2.23, "Si2–Cl4": 2.11, "Si2–Cl5": 2.1}, "bader_charge_e": -0.52, "bader_charges_e": {"Cl1": -0.69, "Si2": 2.28, "Cl3": -0.68, "Cl4": -0.72, "Cl5": -0.7}, "work_function_eV": {"the_layer_alone": 4.77, "with_it": 5.62}, "wavenumbers_cm-1": "39i 28 32 38 71 86 118 130 190 201 223 266 370 455 493", "structure_Å": "Cl1 0.00 0.00 4.98; Si2 0.32 -2.17 5.18; Cl3 1.97 -3.64 4.91; Cl4 -1.53 -3.18 5.30; Cl5 0.77 -1.99 7.22; Si(l) 0.27 -2.14 2.70"}}, "notes": ["SiCl4* is taken as it lands from the gas, with no full bond from its Si to the slab. A form with one may be much lower, and may be the one in which it lands on another face.", "In RPBE the reactant lies above the free molecule at this structure, so barriers and rates from that state mean little there."], "run_times": ["a search for a fragment's layers with the learned potential PET-MAD (129 atoms): 3,088 s on 16 vCPUs (AMD EPYC).", "anneals by molecular dynamics, and relaxations with a learned potential, and not DFT (126 atoms): 99 s on one shared H100.", "relaxations with a learned potential, and not DFT (126 atoms): 1 s on one shared H100.", "rev-vdW-DF2 relaxation of a slab in our DFT code (126 atoms): 89 s on 16 vCPUs (AMD EPYC).", "rev-vdW-DF2 single point on a slab in our DFT code, with a search for lower electronic states, 4 runs (126 to 131 atoms): 61 to 715 s each on 16 vCPUs (AMD EPYC, Intel Xeon).", "a search for a fragment's poses with the learned potential PET-MAD (131 atoms): 604 s on 16 vCPUs (AMD EPYC).", "a search for a step's saddles with the learned potential PET-MAD (131 atoms): 1,981 s on 16 vCPUs (AMD EPYC).", "rev-vdW-DF2 search for a saddle and its ends in our DFT code, with the learned potential PET-MAD choosing the steps (131 atoms): 1,678 s on 16 vCPUs (Intel Xeon).", "r²SCAN+rVV10 single point on a slab in our DFT code, with a search for lower electronic states, 2 runs (126 to 131 atoms): 257 to 412 s each on 16 vCPUs (AMD EPYC).", "optB88-vdW single point on a slab in our DFT code, with a search for lower electronic states, 2 runs (126 to 131 atoms): 70 to 178 s each on 16 vCPUs (AMD EPYC, Intel Xeon).", "RPBE single point on a slab in our DFT code, with a search for lower electronic states, 2 runs (126 to 131 atoms): 45 to 88 s each on 16 vCPUs (AMD EPYC).", "rev-vdW-DF2 force constants of an adsorbate by finite differences in our DFT code (131 atoms): 619 s on 16 vCPUs (AMD EPYC)."]}